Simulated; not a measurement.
{"material": "amorphous SiO₂/largely crystalline HfO₂ with an oxide layer of 75% Dy and 25% Ca", "family": "dipole layers between amorphous silica and largely crystalline hafnia", "design": {"dopant": "Ca", "codopant": "Dy", "share": 75}, "added_cations_1e14_per_cm2": {"Ca": 1.81, "Dy": 5.44}, "method": "Learned potentials made this structure. NEP89 quenched the two films, and PET-MAD relaxed them, and then, with every mass set to 25 u, melted the middle of the stack at 5000 K, held it at 3200 K for 4.5 ps, cooled it to 1400 K in 9 ps and then to 100 K, and relaxed it. r²SCAN in our DFT code at 500 eV (PAW, Γ point, dipole correction) then relaxed it for up to 12 steps, towards 0.12 eV/Å. Atoms tagged 0 stayed where the potentials put them, and those tagged 2 moved as one body. The undoped stacks' and crystalline oxides' values were calculated beforehand in our DFT code, with the same PAW files. A threshold shift is the vacuum step of a blank, which is the same stack with a layer of HfO₂, less this stack's. The learned potential is poor for open 4f shells, so it melted Y in place of Dy, and only the DFT relaxation tells the two apart. There Dy is trivalent, with its 4f electrons held in the core, so their levels are left out of the gap.", "check_against_measurements": "This method missed its check: for six elements, differences between mean shifts were 0.32 V off, where 0.25 was allowed and predicting no change gives 0.44. That supports a large change's direction, and not its size. The other quantities are unchecked. No measured shift was compared for Ca. Measured with Dy alone, in other stacks: about −0.25 V from a 1 nm cap, of which an unknown share reached the interface (Van Elshocht et al., Journal of Vacuum Science and Technology B 27, 209, 2009).", "limits": "There is no silicon channel, gate metal or fixed charge, and the layer was put at the interface by hand. The potentials have no explicit long-range electrostatics. PET-MAD's energies favour large dipoles more than r²SCAN's do, so it probably exaggerates differences between layers. The slab's free faces can set its gap. The melt's height is fixed by an assumed volume for each oxide, which the added thickness mostly repeats.", "note": "This is one small glass. Its step scatters from glass to glass by 0.6 to 1.2 V, depending on the layer, so only the mean of many is a prediction. A state's shares are as our DFT code divides it among the atoms, and another division would give other shares.", "caution": "Some of these results are doubtful; see the notes after them.", "zero_of_the_shifts": "The blank only adds HfO₂ to HfO₂, which should shift nothing, yet its vacuum step lies 0.26 ± 0.05 V from that of the stack with no layer, for an unknown cause. So the zero of these shifts is unsure by about that much, and those from the blank were mostly more negative than the measured ones.", "threshold_shift_of_all_cells_V": {"mean": -0.595, "standard_error": 0.078, "cells": 128, "mean_from_the_stack_with_no_layer": -0.33}, "r2SCAN": {"vacuum_step_hafnia_less_silica_eV": -1.187, "slab_gap_eV": 4.037, "highest_filled_state_shares": {"O": 0.94, "Si": 0.0, "Hf": 0.02, "Dy": 0.02, "Ca": 0.01}, "lowest_empty_state_shares": {"O": 0.47, "Si": 0.02, "Hf": 0.38, "Dy": 0.13, "Ca": 0.01}, "threshold_shift_V": -0.812, "largest_force_left_eV_per_angstrom": 0.476, "dopants": {"Ca": {"effective_coordination_number": 5.36, "oxygen_bond_angstrom": 2.339, "share_of_its_oxygens_on_Si": 0.2, "share_of_its_oxygens_on_Hf": 0.7}, "Dy": {"effective_coordination_number": 5.14, "oxygen_bond_angstrom": 2.26, "share_of_its_oxygens_on_Si": 0.26, "share_of_its_oxygens_on_Hf": 0.65}}, "Si_O_Si_bridges": 45, "oxygens_on_one_Si": 6, "O_O_bonds": 0}, "HSE06_on_that_structure": {"vacuum_step_hafnia_less_silica_eV": -1.299, "slab_gap_eV": 5.058}, "structure_from_the_learned_potentials": {"cell_angstrom": [10.5, 10.5, 29.0], "elements": "O O O O Si O O Si O O O Si O O Si O O Si O O O O O O O O O O Si O Si O Si O O Si O Si O O O O Si O Si O O Si O O Si Si Si O O Si O O O O O Si Si O Si Si O Si Si Si O O O O O O O O O O O Hf Hf O Hf Hf O O O O O O O O O O O O O Hf O Hf O Hf O O O Hf O O O O Hf O O O O O Hf O Hf O Hf Hf Hf Hf Hf Hf Hf Hf O O O Hf Hf O O Hf O O O Hf O Hf O O O Dy O O Dy O O Dy O O O Ca Dy O Dy Dy Ca", "tags": "1011110101001111001100110100100110001000100101010101011100000001010010011121111122212121112221212222221212111222111122121121111121221222222211121111111111111111111", "positions_angstrom": [[1.196, 1.833, 10.021], [8.316, 8.392, 5.47], [2.663, 3.638, 11.088], [0.375, 9.966, 12.256], [1.591, 2.459, 11.474], [8.855, 4.84, 12.262], [6.318, 6.711, 5.292], [4.16, 3.631, 10.429], [1.421, 1.264, 5.546], [6.409, 0.714, 10.72], [6.534, 1.057, 5.971], [5.37, 5.598, 5.984], [4.454, 9.654, 10.33], [5.123, 4.286, 11.606], [9.121, 7.648, 10.647], [7.768, 0.022, 13.034], [9.181, 1.003, 5.612], [1.27, 0.757, 8.843], [5.812, 1.729, 13.306], [8.058, 2.368, 11.907], [0.269, 9.429, 5.747], [5.67, 9.144, 5.779], [8.398, 7.566, 12.089], [3.446, 7.374, 9.34], [2.613, 5.385, 7.587], [6.624, 5.896, 13.087], [7.86, 4.992, 8.148], [8.038, 2.604, 7.329], [5.106, 5.714, 12.453], [3.978, 0.631, 5.747], [2.709, 4.539, 6.203], [8.964, 6.263, 9.911], [3.871, 8.179, 10.707], [3.137, 3.019, 6.5], [5.168, 0.045, 8.044], [8.206, 8.943, 8.371], [1.29, 9.836, 9.623], [0.126, 0.5, 6.129], [1.202, 4.577, 5.61], [2.591, 0.856, 7.916], [0.194, 2.999, 12.103], [9.595, 8.329, 7.792], [6.825, 8.054, 6.053], [4.749, 7.1, 11.58], [2.78, 1.459, 6.415], [4.461, 2.076, 9.881], [8.992, 4.563, 5.808], [8.245, 6.158, 12.928], [10.44, 6.802, 5.818], [7.39, 8.809, 18.201], [10.389, 5.257, 6.291], [1.056, 9.145, 11.062], [3.793, 6.082, 8.427], [0.205, 7.812, 10.793], [9.377, 3.689, 9.976], [6.953, 1.179, 12.253], [3.939, 5.173, 5.315], [8.042, 10.459, 7.805], [7.034, 8.044, 7.682], [0.086, 0.824, 7.742], [4.993, 6.322, 7.384], [9.786, 8.22, 6.177], [7.77, 4.099, 6.798], [8.315, 8.872, 9.957], [9.235, 4.966, 9.018], [5.141, 0.529, 9.696], [6.305, 4.276, 6.14], [5.329, 0.082, 6.421], [9.211, 3.421, 11.58], [7.97, 1.132, 6.694], [10.423, 5.112, 7.926], [2.55, 8.631, 11.635], [4.581, 3.473, 20.01], [9.858, 5.339, 17.934], [5.704, 6.996, 23.654], [9.794, 7.012, 20.067], [9.759, 3.502, 20.026], [7.065, 3.443, 19.613], [2.883, 3.84, 15.875], [5.559, 6.926, 15.681], [8.467, 1.745, 21.892], [1.747, 8.742, 23.28], [4.333, 10.493, 22.181], [4.888, 1.746, 17.789], [9.58, 3.495, 22.181], [5.867, 5.172, 19.515], [5.745, 5.239, 21.698], [8.214, 10.153, 16.07], [8.172, 7.328, 16.406], [7.001, 6.938, 19.812], [8.146, 6.991, 23.706], [2.894, 10.492, 23.705], [3.218, 5.243, 21.893], [2.355, 1.588, 12.609], [0.453, 6.994, 23.652], [1.716, 3.715, 19.353], [5.704, 3.492, 23.656], [0.496, 8.741, 21.695], [2.894, 3.492, 23.708], [1.746, 5.242, 23.28], [8.145, 10.492, 23.704], [6.999, 8.741, 23.282], [3.04, 0.807, 15.233], [1.747, 1.74, 23.28], [2.298, 8.995, 18.396], [0.495, 5.243, 21.694], [10.193, 10.447, 19.887], [0.692, 8.607, 19.528], [4.433, 5.357, 17.941], [3.217, 1.744, 21.892], [8.469, 8.742, 21.891], [8.466, 5.244, 21.89], [8.44, 6.938, 18.362], [4.69, 10.465, 20.018], [1.757, 6.731, 19.401], [4.508, 7.046, 20.05], [8.145, 3.494, 23.708], [5.745, 1.734, 21.698], [3.375, 7.212, 18.292], [0.494, 1.734, 21.696], [4.109, 5.458, 15.673], [7.385, 1.588, 17.898], [6.997, 1.741, 23.282], [5.981, 8.843, 19.687], [6.451, 8.589, 16.383], [0.459, 5.196, 19.616], [0.69, 1.871, 19.51], [8.485, 3.431, 18.077], [4.332, 3.494, 22.184], [5.978, 1.676, 19.532], [2.894, 6.992, 23.706], [5.745, 8.74, 21.698], [2.217, 1.338, 18.426], [9.583, 10.493, 22.179], [6.997, 5.242, 23.282], [3.217, 8.742, 21.891], [0.454, 3.494, 23.65], [4.332, 6.994, 22.181], [5.705, 10.494, 23.654], [0.453, 10.493, 23.652], [9.869, 1.775, 18.035], [8.676, 10.498, 18.152], [2.64, 6.734, 16.452], [9.583, 6.993, 22.179], [7.294, 0.046, 19.826], [4.019, 5.492, 13.624], [0.588, 9.017, 14.844], [3.635, 0.018, 17.271], [7.273, 5.244, 17.948], [4.908, 8.583, 17.877], [3.349, 3.272, 18.01], [9.969, 8.563, 17.98], [9.013, 6.569, 14.256], [6.709, 1.683, 15.723], [5.44, 3.772, 15.41], [5.506, 10.238, 15.868], [8.2, 3.306, 16.135], [7.317, 5.312, 15.601], [2.062, 10.105, 13.748], [4.275, 4.787, 9.316], [9.099, 9.19, 14.045], [3.811, 2.611, 14.215], [0.291, 7.173, 16.081]]}, "structure_after_r2SCAN": {"cell_angstrom": [10.5, 10.5, 29.0], "elements": "O O O O Si O O Si O O O Si O O Si O O Si O O O O O O O O O O Si O Si O Si O O Si O Si O O O O Si O Si O O Si O O Si Si Si O O Si O O O O O Si Si O Si Si O Si Si Si O O O O O O O O O O O Hf Hf O Hf Hf O O O O O O O O O O O O O Hf O Hf O Hf O O O Hf O O O O Hf O O O O O Hf O Hf O Hf Hf Hf Hf Hf Hf Hf Hf O O O Hf Hf O O Hf O O O Hf O Hf O O O Dy O O Dy O O Dy O O O Ca Dy O Dy Dy Ca", "tags": "1011110101001111001100110100100110001000100101010101011100000001010010011121111122212121112221212222221212111222111122121121111121221222222211121111111111111111111", "positions_angstrom": [[1.272, 1.887, 9.969], [8.316, 8.392, 5.47], [2.878, 3.501, 11.282], [0.363, 9.825, 12.181], [1.666, 2.399, 11.46], [8.626, 4.619, 11.983], [6.318, 6.711, 5.292], [4.281, 3.623, 10.442], [1.421, 1.264, 5.546], [6.501, 0.587, 10.574], [6.534, 1.057, 5.971], [5.37, 5.598, 5.984], [4.399, 9.716, 10.3], [5.342, 4.356, 11.466], [9.196, 7.61, 10.644], [7.68, -0.119, 13.026], [9.181, 1.003, 5.612], [1.27, 0.757, 8.843], [5.876, 1.719, 13.041], [8.283, 2.055, 11.727], [0.269, 9.429, 5.747], [5.67, 9.144, 5.779], [8.688, 7.437, 12.173], [3.438, 7.407, 9.276], [2.613, 5.385, 7.587], [6.714, 5.997, 12.977], [7.86, 4.992, 8.148], [8.038, 2.604, 7.329], [5.232, 5.796, 12.267], [3.978, 0.631, 5.747], [2.709, 4.539, 6.203], [8.944, 6.226, 9.935], [3.913, 8.205, 10.624], [3.137, 3.019, 6.5], [5.168, 0.045, 8.044], [8.206, 8.943, 8.371], [1.324, 9.844, 9.604], [0.126, 0.5, 6.129], [1.202, 4.577, 5.61], [2.591, 0.856, 7.916], [0.286, 3.06, 12.02], [9.595, 8.329, 7.792], [6.825, 8.054, 6.053], [4.936, 7.184, 11.382], [2.78, 1.459, 6.415], [4.579, 2.094, 9.85], [8.992, 4.563, 5.808], [8.37, 5.949, 12.825], [10.44, 6.802, 5.818], [7.308, 8.842, 17.728], [10.389, 5.257, 6.291], [1.091, 9.065, 10.987], [3.793, 6.082, 8.427], [0.289, 7.736, 10.598], [9.442, 3.597, 9.83], [7.03, 1.033, 12.091], [3.939, 5.173, 5.315], [8.042, 10.459, 7.805], [7.034, 8.044, 7.682], [0.086, 0.824, 7.742], [4.993, 6.322, 7.384], [9.786, 8.22, 6.177], [7.77, 4.099, 6.798], [8.338, 8.811, 9.969], [9.235, 4.966, 9.018], [5.164, 0.529, 9.649], [6.305, 4.276, 6.14], [5.329, 0.082, 6.421], [9.277, 3.266, 11.416], [7.97, 1.132, 6.694], [10.423, 5.112, 7.926], [2.582, 8.548, 11.579], [4.542, 3.487, 19.617], [9.87, 5.451, 17.453], [5.661, 7.008, 23.238], [9.709, 7.02, 19.628], [9.686, 3.551, 19.601], [7.013, 3.49, 19.206], [2.808, 3.745, 15.495], [5.441, 6.883, 15.398], [8.424, 1.757, 21.476], [1.704, 8.754, 22.865], [4.29, 10.505, 21.766], [4.835, 1.773, 17.445], [9.537, 3.507, 21.765], [5.85, 5.211, 19.107], [5.702, 5.252, 21.282], [8.363, 10.388, 15.785], [8.122, 7.574, 15.741], [7.004, 6.99, 19.365], [8.103, 7.003, 23.291], [2.851, 10.505, 23.289], [3.175, 5.255, 21.477], [2.303, 1.366, 12.522], [0.41, 7.007, 23.237], [1.638, 3.746, 18.934], [5.661, 3.504, 23.24], [0.453, 8.753, 21.28], [2.851, 3.504, 23.293], [1.703, 5.254, 22.865], [8.102, 10.504, 23.289], [6.956, 8.754, 22.866], [2.968, 0.662, 15.075], [1.704, 1.753, 22.865], [2.258, 8.971, 18.049], [0.452, 5.255, 21.279], [10.148, 10.474, 19.501], [0.634, 8.615, 19.123], [4.42, 5.329, 17.571], [3.174, 1.756, 21.476], [8.426, 8.754, 21.476], [8.423, 5.256, 21.475], [8.423, 7.036, 17.892], [4.628, 10.468, 19.579], [1.712, 6.739, 19.057], [4.491, 7.038, 19.64], [8.102, 3.506, 23.292], [5.702, 1.747, 21.283], [3.309, 7.171, 17.911], [0.451, 1.746, 21.281], [4.056, 5.36, 15.293], [7.34, 1.619, 17.544], [6.954, 1.753, 22.867], [5.938, 8.849, 19.27], [6.288, 8.557, 15.965], [0.387, 5.229, 19.192], [0.638, 1.908, 19.129], [8.433, 3.414, 17.685], [4.289, 3.506, 21.769], [5.931, 1.709, 19.137], [2.851, 7.004, 23.29], [5.702, 8.753, 21.282], [2.181, 1.34, 18.126], [9.54, 10.506, 21.764], [6.954, 5.255, 22.867], [3.174, 8.755, 21.476], [0.411, 3.507, 23.235], [4.289, 7.007, 21.766], [5.662, 10.506, 23.238], [0.41, 10.505, 23.237], [9.84, 1.804, 17.644], [8.654, 10.533, 17.834], [2.572, 6.593, 16.128], [9.54, 7.006, 21.764], [7.242, 0.031, 19.446], [4.012, 5.659, 13.3], [0.611, 8.712, 14.686], [3.616, 0.013, 17.073], [7.292, 5.31, 17.538], [4.825, 8.561, 17.49], [3.307, 3.277, 17.661], [9.872, 8.624, 17.616], [9.205, 5.897, 14.154], [6.913, 1.551, 15.237], [5.374, 3.779, 15.044], [5.511, 10.272, 15.487], [8.18, 3.296, 15.755], [7.213, 5.245, 15.276], [2.048, 9.858, 13.661], [4.199, 4.784, 9.329], [9.087, 9.098, 14.124], [3.803, 2.38, 14.041], [0.345, 6.625, 15.564]]}, "notes_on_the_results": {"known_limit": "Where our DFT code holds a lanthanide's 4f shell in the core, it uses pslibrary's PAW files with an added f projector. That projector was set by agreement with VASP, so a repeat in VASP isn't wholly independent. "}, "run_times": ["melt and quench of 2 cells with the learned potential PET-MAD, 64 runs (163 atoms): 2,611 to 8,496 s each on 4 vCPUs (AMD EPYC, Intel Xeon).", "r²SCAN relaxation in our DFT code, 128 runs (163 atoms): 133 to 1,072 s each on 16 vCPUs (AMD EPYC, Intel Xeon).", "HSE06 single point in our DFT code, 4 runs (163 atoms): 507 to 1,267 s each on 16 vCPUs (AMD EPYC, Intel Xeon)."]}